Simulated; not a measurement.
{"formula": "PdGe3Te4", "space_group": "Imm2", "property": "band gap", "method": {"name": "HSE06, without phonons or spin–orbit coupling, but for the values that name the coupling", "program": "dft", "known_error": "In our tests HSE06 closed several narrow gaps, of up to 0.3 eV, and an optical one of 0.75 eV. A zero can also be false where the real crystal has a lower symmetry."}, "notes": ["The calculation keeps the crystal's symmetry, so it could miss a gap that needs orbitals or charges to order, or atoms to pair."], "values": {"band_gap_eV": 0.0, "band_gap_with_spin_orbit_eV": 0.0}, "structure": {"cell": {"a": 5.809, "b": 11.529, "c": 5.841}, "sites": [["Pd", "2a", 0, 0, 0], ["Ge", "2b", 0, 0.5, 0.0154], ["Ge", "4d", 0, 0.2499, 0.5208], ["Te", "2a", 0, 0, 0.495], ["Te", "2b", 0, 0.5, 0.4931], ["Te", "4d", 0, 0.2394, 0.9942]], "relaxed_in": "r²SCAN+rVV10", "starting_structure": "a calculated one from the Alexandria database"}, "ground_state": {"method": "r²SCAN+rVV10", "program": "dft", "energy_above_hull_meV_per_atom": 92, "band_gap_eV": 0.0, "band_gap_with_spin_orbit_eV": 0.0, "magnetic_order": "none"}, "notes_on_the_results": {"notes": ["When HSE06 is made self-consistent with spin–orbit coupling, there is still no gap."]}, "run_times": {"this_property": ["HSE06 single point with band energies (8 atoms, 75 k-points, bands at 10 k-points): 48 s on 16 vCPUs (Intel Xeon).", "HSE06 single point (8 atoms, 75 k-points): 36 s on 16 vCPUs (Intel Xeon).", "r²SCAN+SOC single point with band energies (8 atoms, 128 k-points, with a search for the band edges over many further k-points): 62 s on 16 vCPUs (Intel Xeon).", "HSE06+SOC single point with band energies (8 atoms, 75 k-points, bands at 4 k-points): 3.3 min on 32 vCPUs (Intel Xeon).", "r²SCAN single point, 2 runs (8 atoms): 9 s (48 k-points) and 26 s (432 k-points) on 4 vCPUs (Intel Xeon).", "r²SCAN single point with band energies (8 atoms, 245 k-points, bands at 171 k-points): 31 s on 16 vCPUs (Intel Xeon).", "Together these used 2.6 vCPU-hours."]}}